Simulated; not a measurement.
{"formula": "Tl2Ce2MnS6", "space_group": "C2/m", "property": "band gap", "method": {"name": "HSE06, without phonons or spin–orbit coupling, but for the values that name the coupling", "program": "dft", "known_error": "In our tests on 44 magnetic insulators of 3d metals, HSE06 missed the measured gap, mostly an edge of absorption, by 0.7 eV on average, and was usually too wide."}, "notes": ["The least direct gap is taken within one spin.", "HSE06's band edges were sought on its k-mesh, at points where the ground state's bands lie at or near their edges, and where its own levels pointed to a narrower gap. So a place that symmetry doesn't fix is usually taken from those bands, and is only rough.", "HSE06 can hold up moments and open a false gap in a compound that is really a metal, as many with one d electron or a mixed valence are.", "That is with the moments along c, and is only an estimate, since a magnet's band edges may be other states in the two methods.", "Coordinates of k are in the reciprocal axes of the conventional cell.", "The remaining notes are on the crystal's structure and ground state.", "r²SCAN leaves the 4f electron of trivalent Ce at the Fermi level, which can make an insulator a metal. A partly filled 4f shell has several states in r²SCAN, and a calculation can end in one that is up to 0.1 eV per atom above the lowest.", "r²SCAN+rVV10 can choose the wrong magnetic order, or give one to a crystal that really has none."], "caution": "The crystal's structure or ground state is in some doubt; see the notes after the results.", "structure": {"cell": {"a": 6.824, "b": 11.801, "c": 7.738, "beta": 106.93}, "sites": [["Tl", "4g", 0, 0.1665, 0], ["Ce", "4h", 0, 0.334, 0.5], ["Mn", "2c", 0, 0, 0.5], ["S", "4i", 0.2509, 0, 0.308], ["S", "8j", 0.2278, 0.1634, 0.6968]], "relaxed_in": "r²SCAN+rVV10", "starting_structure": "a calculated one from the Alexandria database"}, "values": {"band_gap_eV": 1.48, "gap_type": "indirect", "valence_top_at": "zone-boundary point k = (0.5, 0.5, 0)", "conduction_bottom_at": "Γ", "least_direct_gap_eV": 1.54, "least_direct_gap_at": "near k = (0, 0.58, 0)", "band_gap_with_spin_orbit_eV": 1.43}, "ground_state": {"method": "r²SCAN+rVV10", "program": "dft", "energy_above_hull_meV_per_atom": 86, "band_gap_eV": 0.59, "band_gap_with_spin_orbit_eV": 0.54, "magnetic_order": "ferromagnetic"}, "notes_on_the_results": {"notes": ["Both edges belong to the majority spin.", "The gap with spin–orbit coupling is HSE06's, less the 0.05 eV that the coupling takes from the gap in r²SCAN+rVV10 on this structure.", "The coupling changes the ground state's gap by at most a third, and on average narrows its direct gaps by under a third of the least one, so the bands are taken not to be inverted by it.", "The remaining notes are on the crystal's structure and ground state.", "Its Ce comes out tetravalent, with no moment, which is doubtful in a compound without N, O, F or Cl: in our tests Ce was trivalent in all 30 such compounds that had a gap and a measured structure, though most of their formulas ask for that. So the real crystal, if it exists, may have moments on Ce, and then a narrower gap or none, whatever the method's usual error."]}, "run_times": {"this_property": ["HSE06 single point with band energies (11 atoms, 3×3×3 k-mesh, bands at 9 k-points, spin-polarised): 4.0 min on 16 vCPUs (Intel Xeon)."]}}